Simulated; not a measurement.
{"formula": "C10H8O3", "space_group": "P-1", "property": "band gap", "method": {"name": "HSE06, without phonons or spin–orbit coupling, but for the values that name the coupling", "program": "dft", "known_error": ""}, "notes": ["Coordinates of k are in the reciprocal axes of the conventional cell."], "values": {"band_gap_eV": 3.75, "gap_type": "indirect", "valence_top_at": "zone-boundary point k = (0, 0, 0.5)", "conduction_bottom_at": "zone-boundary point k = (0.5, 0, −0.5)", "least_direct_gap_eV": 3.8, "least_direct_gap_at": "zone-boundary point k = (0, 0, 0.5)", "band_gap_with_spin_orbit_eV": 3.75}, "structure": {"cell": {"a": 6.722, "b": 7.808, "c": 7.898, "alpha": 92.93, "beta": 109.22, "gamma": 104.33}, "sites": [["C", "2i", 0.0141, 0.2497, 0.0757], ["C", "2i", 0.0542, 0.3697, 0.6574], ["C", "2i", 0.0588, 0.4007, 0.1987], ["C", "2i", 0.1087, 0.534, 0.7805], ["C", "2i", 0.1775, 0.7168, 0.4303], ["C", "2i", 0.2018, 0.8359, 0.0289], ["C", "2i", 0.2531, 0.8951, 0.5451], ["C", "2i", 0.3268, 0.6261, 0.8848], ["C", "2i", 0.3252, 0.6386, 0.4032], ["C", "2i", 0.3731, 0.7745, 0.0087], ["H", "2i", 0.1487, 0.2052, 0.0613], ["H", "2i", 0.1707, 0.8906, 0.6444], ["H", "2i", 0.1793, 0.1204, 0.501], ["H", "2i", 0.237, 0.9483, 0.131], ["H", "2i", 0.4307, 0.928, 0.6186], ["H", "2i", 0.4548, 0.5749, 0.8656], ["H", "2i", 0.501, 0.6947, 0.4659], ["H", "2i", 0.4585, 0.1583, 0.9066], ["O", "2i", 0.1999, 0.3109, 0.6326], ["O", "2i", 0.2, 0.0239, 0.4294], ["O", "2i", 0.2742, 0.4844, 0.2949]], "relaxed_in": "r²SCAN+rVV10", "starting_structure": "a measured one from the Crystallography Open Database"}, "ground_state": {"method": "r²SCAN+rVV10", "program": "dft", "energy_above_hull_meV_per_atom": 238, "band_gap_eV": 2.88, "magnetic_order": "none"}, "notes_on_the_results": {"notes": ["Spin–orbit coupling doesn't change the gap in r²SCAN on this structure, and so is taken not to change HSE06's."]}, "run_times": {"this_property": ["HSE06 single point with band energies (42 atoms, 36 k-points, bands at 6 k-points): 35 s on 32 vCPUs (Intel Xeon).", "r²SCAN single point, 2 runs (42 atoms): 8 s (36 k-points) and 12 s (120 k-points) on 16 vCPUs (Intel Xeon).", "r²SCAN single point with band energies, 2 runs (42 atoms, 36 k-points): 6 s (bands at 14 k-points) and 14 s (bands at 78 k-points) on 16 vCPUs.", "r²SCAN+SOC single point with band energies (42 atoms, 36 k-points, with a search for the band edges over many further k-points): 32 s on 16 vCPUs (Intel Xeon).", "Together these used 38 vCPU-minutes.", "Of these, the runs added for a study of the band edges with spin–orbit coupling (methods run: r²SCAN, r²SCAN+SOC) used 19 vCPU-minutes.", "A calculation may also rest on runs that weren't added for it."]}}